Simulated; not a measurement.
{"material": "amorphous Ho₀.₈Zr₀.₂O₁.₃₇N₀.₁₅ on GaN", "family": "amorphous insulators on GaN and silicon carbide", "design": {"channel": "GaN", "host": "Ho", "guest": "Zr", "share": 0.2, "nitrogen": 0.1}, "what": "one periodic stack of amorphous Ho₀.₈Zr₀.₂O₁.₃₇N₀.₁₅ and GaN(0001), with two interfaces", "formula": "Ga120Ho33Zr8H18N127O64", "method": "Quenched from the melt with the learned potential PET-MAD, and partly relaxed in r²SCAN (our DFT code) with the channel's inner planes held. The barriers use this stack's line-up, HSE06 edges for the channel, and dielectric-dependent PBE0 edges for the vibrating glass. The channel is two mirrored halves, whose backs are capped with hydrogen and face each other across a gap.", "check_against_measurements": {"summary": "Barriers for holes were compared with 18 photoemission values from three groups, mostly of simple oxides on GaN. A change of insulator within one group's values was 0.63 eV off, against 1.03 eV for predicting no change, but among the metal oxides alone it was hardly better than predicting no change. Barriers for electrons failed the same check (1.6 eV off, no better than no change), and oxynitrides, the interface's own dipole and the other properties are unchecked.", "properties": {"barrier for holes": {"bar": "missed, with an error in a change of 0.63 eV, where 0.5 was allowed and predicting no change gives 1.03", "least_change_taken_as_resolved": "0.65 eV"}}, "failed": {"barrier for electrons": "an error in a change of 1.63 eV, against a bar of 0.50 and 1.60 for predicting no change"}}, "caveats": ["The learned potential treated Ho as Y. DFT has Ho with its 4f shell in the core, so the edges leave out any 4f levels.", "The hybrid's gaps of these glasses can miss those of real films by about 2 eV either way. Silica's is 9.9 eV against a measured 8.9 (Afanas'ev and Stesmans, 2000), and MgO's barriers on GaN are 2.3 eV for holes and 0.1 for electrons, against a measured 1.2 and 2.8 (Supardan and colleagues, 2019)."], "caution": "Some of these results are doubtful; see the notes after them.", "quench_ps": 13.8, "barriers_ev": {"electrons": 1.607, "holes": 0.019}, "r2scan_gap_at_one_k_point_ev": 1.415, "largest_force_left_ev_angstrom": 0.071, "structure_from_learned_potential": {"lattice_angstrom": [[9.567, 5.524, 0.0], [-9.567, 5.524, 0.0], [0.0, 0.0, 45.967]], "sites_fractional": [["Ga", 0.0036, 0.5059, 0.6113], ["Ga", 0.1664, 0.833, 0.6026], ["Ga", 0.0066, 0.9961, 0.6131], ["Ga", 0.157, 0.3285, 0.6122], ["Ga", 0.3419, 0.6631, 0.6121], ["Ga", 0.3379, 0.1815, 0.6128], ["Ga", 0.4989, 0.4995, 0.601], ["Ga", 0.6713, 0.8428, 0.6113], ["Ga", 0.491, 0.9974, 0.6123], ["Ga", 0.6703, 0.3293, 0.6102], ["Ga", 0.8201, 0.658, 0.6115], ["Ga", 0.8331, 0.1665, 0.6097], ["N", 0.1764, 0.6693, 0.5965], ["N", 0.3299, 0.008, 0.5969], ["N", 0.1663, 0.1665, 0.5976], ["N", 0.3272, 0.4924, 0.5958], ["N", 0.4997, 0.8348, 0.5973], ["N", 0.506, 0.3351, 0.5951], ["N", 0.6637, 0.6717, 0.5954], ["N", 0.843, 0.0021, 0.5968], ["N", 0.6601, 0.1585, 0.5962], ["N", 0.8339, 0.5007, 0.5966], ["N", 0.9927, 0.8239, 0.5968], ["N", 0.9987, 0.3383, 0.5962], ["Ga", 0.1678, 0.6649, 0.5534], ["Ga", 0.3354, 0.0032, 0.5536], ["Ga", 0.1664, 0.1665, 0.5549], ["Ga", 0.3299, 0.4988, 0.553], ["Ga", 0.5001, 0.8339, 0.5547], ["Ga", 0.5007, 0.3312, 0.5528], ["Ga", 0.6685, 0.6697, 0.5529], ["Ga", 0.8353, 0.0007, 0.5545], ["Ga", 0.666, 0.1651, 0.5541], ["Ga", 0.8336, 0.5, 0.5543], ["Ga", 0.9972, 0.8328, 0.5535], ["Ga", 0.9998, 0.3338, 0.5542], ["N", 0.0, 0.5, 0.54], ["N", 0.1667, 0.8333, 0.54], ["N", 0.0, 0.0, 0.54], ["N", 0.1667, 0.3333, 0.54], ["N", 0.3333, 0.6667, 0.54], ["N", 0.3333, 0.1667, 0.54], ["N", 0.5, 0.5, 0.54], ["N", 0.6667, 0.8333, 0.54], ["N", 0.5, 0.0, 0.54], ["N", 0.6667, 0.3333, 0.54], ["N", 0.8333, 0.6667, 0.54], ["N", 0.8333, 0.1667, 0.54], ["Ga", 0.0, 0.5, 0.4974], ["Ga", 0.1667, 0.8333, 0.4974], ["Ga", 0.0, 0.0, 0.4974], ["Ga", 0.1667, 0.3333, 0.4974], ["Ga", 0.3333, 0.6667, 0.4974], ["Ga", 0.3333, 0.1667, 0.4974], ["Ga", 0.5, 0.5, 0.4974], ["Ga", 0.6667, 0.8333, 0.4974], ["Ga", 0.5, 0.0, 0.4974], ["Ga", 0.6667, 0.3333, 0.4974], ["Ga", 0.8333, 0.6667, 0.4974], ["Ga", 0.8333, 0.1667, 0.4974], ["N", 0.1667, 0.6667, 0.4835], ["N", 0.3333, 1.0, 0.4835], ["N", 0.1667, 0.1667, 0.4835], ["N", 0.3333, 0.5, 0.4835], ["N", 0.5, 0.8333, 0.4835], ["N", 0.5, 0.3333, 0.4835], ["N", 0.6667, 0.6667, 0.4835], ["N", 0.8333, 1.0, 0.4835], ["N", 0.6667, 0.1667, 0.4835], ["N", 0.8333, 0.5, 0.4835], ["N", 0.0, 0.8333, 0.4835], ["N", 1.0, 0.3333, 0.4835], ["Ga", 0.1667, 0.6667, 0.4409], ["Ga", 0.3333, 1.0, 0.4409], ["Ga", 0.1667, 0.1667, 0.4409], ["Ga", 0.3333, 0.5, 0.4409], ["Ga", 0.5, 0.8333, 0.4409], ["Ga", 0.5, 0.3333, 0.4409], ["Ga", 0.6667, 0.6667, 0.4409], ["Ga", 0.8333, 1.0, 0.4409], ["Ga", 0.6667, 0.1667, 0.4409], ["Ga", 0.8333, 0.5, 0.4409], ["Ga", 0.0, 0.8333, 0.4409], ["Ga", 1.0, 0.3333, 0.4409], ["N", 0.0, 0.5, 0.427], ["N", 0.1667, 0.8333, 0.427], ["N", 0.0, 0.0, 0.427], ["N", 0.1667, 0.3333, 0.427], ["N", 0.3333, 0.6667, 0.427], ["N", 0.3333, 0.1667, 0.427], ["N", 0.5, 0.5, 0.427], ["N", 0.6667, 0.8333, 0.427], ["N", 0.5, 0.0, 0.427], ["N", 0.6667, 0.3333, 0.427], ["N", 0.8333, 0.6667, 0.427], ["N", 0.8333, 0.1667, 0.427], ["Ga", 0.0, 0.5, 0.3844], ["Ga", 0.1667, 0.8333, 0.3844], ["Ga", 0.0, 0.0, 0.3844], ["Ga", 0.1667, 0.3333, 0.3844], ["Ga", 0.3333, 0.6667, 0.3844], ["Ga", 0.3333, 0.1667, 0.3844], ["Ga", 0.5, 0.5, 0.3844], ["Ga", 0.6667, 0.8333, 0.3844], ["Ga", 0.5, 0.0, 0.3844], ["Ga", 0.6667, 0.3333, 0.3844], ["Ga", 0.8333, 0.6667, 0.3844], ["Ga", 0.8333, 0.1667, 0.3844], ["N", 0.1667, 0.6667, 0.3705], ["N", 0.3333, 1.0, 0.3705], ["N", 0.1667, 0.1667, 0.3705], ["N", 0.3333, 0.5, 0.3705], ["N", 0.5, 0.8333, 0.3705], ["N", 0.5, 0.3333, 0.3705], ["N", 0.6667, 0.6667, 0.3705], ["N", 0.8333, 1.0, 0.3705], ["N", 0.6667, 0.1667, 0.3705], ["N", 0.8333, 0.5, 0.3705], ["N", 0.0, 0.8333, 0.3705], ["N", 1.0, 0.3333, 0.3705], ["H", 0.3333, 1.0, 0.3483], ["H", 0.1667, 0.1667, 0.3483], ["H", 0.3333, 0.5, 0.3483], ["H", 0.5, 0.8333, 0.3483], ["H", 0.6667, 0.6667, 0.3483], ["H", 0.6667, 0.1667, 0.3483], ["H", 0.8333, 0.5, 0.3483], ["H", 0.0, 0.8333, 0.3483], ["H", 1.0, 0.3333, 0.3483], ["Ga", 0.0034, 0.5064, 0.9932], ["Ga", 0.164, 0.831, 0.008], ["Ga", 0.0095, 0.9987, 0.0016], ["Ga", 0.1636, 0.3292, 0.0003], ["Ga", 0.3377, 0.6692, 0.9976], ["Ga", 0.3475, 0.1731, 0.0013], ["Ga", 0.494, 0.5017, 0.0018], ["Ga", 0.6742, 0.8352, 0.002], ["Ga", 0.5031, 0.995, 0.9991], ["Ga", 0.6688, 0.3326, 0.9966], ["Ga", 0.8187, 0.6546, 0.9986], ["Ga", 0.8373, 0.1658, 0.9989], ["N", 0.1685, 0.6655, 0.0129], ["N", 0.3357, 0.9981, 0.0136], ["N", 0.1758, 0.1676, 0.0145], ["N", 0.3257, 0.5003, 0.0148], ["N", 0.5035, 0.8324, 0.0142], ["N", 0.5098, 0.34, 0.0143], ["N", 0.6637, 0.6657, 0.0153], ["N", 0.8429, 0.0037, 0.0144], ["N", 0.667, 0.165, 0.0122], ["N", 0.8352, 0.4966, 0.0121], ["N", 0.9922, 0.8228, 0.0143], ["N", 0.9994, 0.3375, 0.0123], ["Ga", 0.1663, 0.6628, 0.0564], ["Ga", 0.3356, 0.0014, 0.0573], ["Ga", 0.1683, 0.1678, 0.0568], ["Ga", 0.332, 0.5001, 0.0566], ["Ga", 0.4999, 0.8327, 0.0564], ["Ga", 0.5029, 0.3352, 0.0565], ["Ga", 0.6666, 0.6664, 0.057], ["Ga", 0.8344, 0.0013, 0.0567], ["Ga", 0.6672, 0.1674, 0.0555], ["Ga", 0.8341, 0.4989, 0.0549], ["Ga", 0.9966, 0.8313, 0.0574], ["Ga", 0.9998, 0.3347, 0.0552], ["N", 0.0, 0.5, 0.0704], ["N", 0.1667, 0.8333, 0.0704], ["N", 0.0, 0.0, 0.0704], ["N", 0.1667, 0.3333, 0.0704], ["N", 0.3333, 0.6667, 0.0704], ["N", 0.3333, 0.1667, 0.0704], ["N", 0.5, 0.5, 0.0704], ["N", 0.6667, 0.8333, 0.0704], ["N", 0.5, 0.0, 0.0704], ["N", 0.6667, 0.3333, 0.0704], ["N", 0.8333, 0.6667, 0.0704], ["N", 0.8333, 0.1667, 0.0704], ["Ga", 0.0, 0.5, 0.113], ["Ga", 0.1667, 0.8333, 0.113], ["Ga", 0.0, 0.0, 0.113], ["Ga", 0.1667, 0.3333, 0.113], ["Ga", 0.3333, 0.6667, 0.113], ["Ga", 0.3333, 0.1667, 0.113], ["Ga", 0.5, 0.5, 0.113], ["Ga", 0.6667, 0.8333, 0.113], ["Ga", 0.5, 0.0, 0.113], ["Ga", 0.6667, 0.3333, 0.113], ["Ga", 0.8333, 0.6667, 0.113], ["Ga", 0.8333, 0.1667, 0.113], ["N", 0.1667, 0.6667, 0.1269], ["N", 0.3333, 1.0, 0.1269], ["N", 0.1667, 0.1667, 0.1269], ["N", 0.3333, 0.5, 0.1269], ["N", 0.5, 0.8333, 0.1269], ["N", 0.5, 0.3333, 0.1269], ["N", 0.6667, 0.6667, 0.1269], ["N", 0.8333, 1.0, 0.1269], ["N", 0.6667, 0.1667, 0.1269], ["N", 0.8333, 0.5, 0.1269], ["N", 0.0, 0.8333, 0.1269], ["N", 1.0, 0.3333, 0.1269], ["Ga", 0.1667, 0.6667, 0.1695], ["Ga", 0.3333, 1.0, 0.1695], ["Ga", 0.1667, 0.1667, 0.1695], ["Ga", 0.3333, 0.5, 0.1695], ["Ga", 0.5, 0.8333, 0.1695], ["Ga", 0.5, 0.3333, 0.1695], ["Ga", 0.6667, 0.6667, 0.1695], ["Ga", 0.8333, 1.0, 0.1695], ["Ga", 0.6667, 0.1667, 0.1695], ["Ga", 0.8333, 0.5, 0.1695], ["Ga", 0.0, 0.8333, 0.1695], ["Ga", 1.0, 0.3333, 0.1695], ["N", 0.0, 0.5, 0.1834], ["N", 0.1667, 0.8333, 0.1834], ["N", 0.0, 0.0, 0.1834], ["N", 0.1667, 0.3333, 0.1834], ["N", 0.3333, 0.6667, 0.1834], ["N", 0.3333, 0.1667, 0.1834], ["N", 0.5, 0.5, 0.1834], ["N", 0.6667, 0.8333, 0.1834], ["N", 0.5, 0.0, 0.1834], ["N", 0.6667, 0.3333, 0.1834], ["N", 0.8333, 0.6667, 0.1834], ["N", 0.8333, 0.1667, 0.1834], ["Ga", 0.0, 0.5, 0.226], ["Ga", 0.1667, 0.8333, 0.226], ["Ga", 0.0, 0.0, 0.226], ["Ga", 0.1667, 0.3333, 0.226], ["Ga", 0.3333, 0.6667, 0.226], ["Ga", 0.3333, 0.1667, 0.226], ["Ga", 0.5, 0.5, 0.226], ["Ga", 0.6667, 0.8333, 0.226], ["Ga", 0.5, 0.0, 0.226], ["Ga", 0.6667, 0.3333, 0.226], ["Ga", 0.8333, 0.6667, 0.226], ["Ga", 0.8333, 0.1667, 0.226], ["N", 0.1667, 0.6667, 0.2399], ["N", 0.3333, 1.0, 0.2399], ["N", 0.1667, 0.1667, 0.2399], ["N", 0.3333, 0.5, 0.2399], ["N", 0.5, 0.8333, 0.2399], ["N", 0.5, 0.3333, 0.2399], ["N", 0.6667, 0.6667, 0.2399], ["N", 0.8333, 1.0, 0.2399], ["N", 0.6667, 0.1667, 0.2399], ["N", 0.8333, 0.5, 0.2399], ["N", 0.0, 0.8333, 0.2399], ["N", 1.0, 0.3333, 0.2399], ["H", 0.3333, 1.0, 0.2621], ["H", 0.1667, 0.1667, 0.2621], ["H", 0.3333, 0.5, 0.2621], ["H", 0.5, 0.8333, 0.2621], ["H", 0.6667, 0.6667, 0.2621], ["H", 0.6667, 0.1667, 0.2621], ["H", 0.8333, 0.5, 0.2621], ["H", 0.0, 0.8333, 0.2621], ["H", 1.0, 0.3333, 0.2621], ["O", 0.6122, 0.4001, 0.6985], ["Ho", 0.8922, 0.0015, 0.9361], ["O", 0.0696, 0.1197, 0.9024], ["O", 0.3585, 0.4378, 0.8363], ["O", 0.9114, 0.8324, 0.9097], ["Ho", 0.7334, 0.7393, 0.8809], ["O", 0.9627, 0.0706, 0.7982], ["O", 0.3487, 0.3468, 0.9091], ["O", 0.3727, 0.632, 0.6505], ["Ho", 0.3957, 0.254, 0.8176], ["O", 0.132, 0.8399, 0.8395], ["O", 0.8151, 0.5043, 0.7503], ["Zr", 0.6061, 0.7316, 0.7408], ["O", 0.2714, 0.7372, 0.6937], ["Ho", 0.8529, 0.5338, 0.8013], ["N", 0.7644, 0.1009, 0.8365], ["N", 0.6063, 0.8132, 0.8529], ["Ho", 0.1908, 0.2963, 0.8717], ["Ho", 0.5688, 0.462, 0.9324], ["O", 0.1151, 0.361, 0.7809], ["O", 0.4321, 0.9719, 0.651], ["O", 0.5009, 0.1592, 0.7353], ["Ho", 0.5944, 0.3819, 0.7467], ["O", 0.5005, 0.8265, 0.7274], ["Ho", 0.5001, 0.8343, 0.6777], ["O", 0.4744, 0.1287, 0.8404], ["O", 0.6031, 0.7057, 0.6956], ["Ho", 0.4993, 0.1172, 0.929], ["O", 0.9186, 0.7802, 0.7895], ["Zr", 0.2942, 0.0752, 0.7476], ["O", 0.0912, 0.7279, 0.8965], ["O", 0.7017, 0.8539, 0.9622], ["Ho", 0.0934, 0.5952, 0.8611], ["O", 0.4099, 0.9254, 0.7745], ["Ho", 0.5082, 0.1746, 0.68], ["O", 0.4493, 0.4941, 0.9636], ["O", 0.1814, 0.8688, 0.7341], ["Ho", 0.2759, 0.4839, 0.9364], ["O", 0.0705, 0.6258, 0.7698], ["O", 0.0456, 0.9875, 0.9631], ["N", 0.3508, 0.692, 0.9564], ["Ho", 0.9283, 0.0407, 0.7485], ["O", 0.6754, 0.3225, 0.6493], ["Ho", 0.2208, 0.1618, 0.939], ["O", 0.1565, 0.1444, 0.7367], ["Ho", 0.101, 0.9389, 0.882], ["O", 0.897, 0.8705, 0.8471], ["Ho", 0.5049, 0.4952, 0.6774], ["Zr", 0.64, 0.9978, 0.8735], ["Ho", 0.903, 0.642, 0.9262], ["O", 0.1772, 0.5047, 0.7278], ["O", 0.7269, 0.9408, 0.9046], ["N", 0.4431, 0.8628, 0.8993], ["Ho", 0.683, 0.3444, 0.8597], ["O", 0.4005, 0.1908, 0.9621], ["O", 0.4986, 0.9742, 0.9585], ["Ho", 0.1722, 0.5078, 0.6795], ["O", 0.1465, 0.2965, 0.9604], ["O", 0.2381, 0.0244, 0.792], ["Ho", 0.8502, 0.3209, 0.934], ["O", 0.6878, 0.8685, 0.6502], ["O", 0.6294, 0.0669, 0.6969], ["O", 0.8206, 0.8204, 0.7313], ["O", 0.9361, 0.0633, 0.6964], ["O", 0.5289, 0.6471, 0.9106], ["Ho", 0.1747, 0.855, 0.6835], ["Ho", 0.1711, 0.1751, 0.6806], ["O", 0.2903, 0.0729, 0.697], ["Zr", 0.0537, 0.9441, 0.8156], ["O", 0.8323, 0.1765, 0.6483], ["O", 0.76, 0.614, 0.9605], ["O", 0.8423, 0.1575, 0.9583], ["Zr", 0.9342, 0.2439, 0.8133], ["O", 0.0291, 0.5588, 0.6497], ["Ho", 0.407, 0.6662, 0.8715], ["O", 0.9269, 0.3832, 0.6984], ["Ho", 0.8337, 0.501, 0.6757], ["O", 0.5243, 0.5272, 0.7404], ["Ho", 0.7474, 0.9065, 0.8164], ["N", 0.7244, 0.5191, 0.8942], ["O", 0.6826, 0.1975, 0.897], ["Ho", 0.2495, 0.7926, 0.9292], ["N", 0.012, 0.5328, 0.9513], ["Zr", 0.2652, 0.5153, 0.8096], ["O", 0.1358, 0.321, 0.6515], ["O", 0.3879, 0.2792, 0.77], ["Ho", 0.9702, 0.4107, 0.7489], ["Ho", 0.8319, 0.8315, 0.6793], ["O", 0.0455, 0.9669, 0.6517], ["O", 0.8396, 0.1711, 0.7394], ["Ho", 0.6028, 0.0333, 0.7486], ["Ho", 0.278, 0.7261, 0.7467], ["O", 0.9556, 0.7203, 0.6953], ["O", 0.6948, 0.9049, 0.7695], ["N", 0.2818, 0.6798, 0.8324], ["O", 0.1851, 0.1228, 0.8451], ["Zr", 0.8365, 0.1742, 0.6896], ["O", 0.8487, 0.3327, 0.79], ["O", 0.0854, 0.3771, 0.8398], ["O", 0.3808, 0.6101, 0.773], ["O", 0.6334, 0.4119, 0.8153], ["Ho", 0.2867, 0.3972, 0.7461], ["Ho", 0.3435, 0.9151, 0.8194], ["O", 0.3066, 0.3928, 0.6979], ["O", 0.7588, 0.6308, 0.6501], ["O", 0.6719, 0.3189, 0.9544], ["O", 0.8907, 0.476, 0.8435], ["Zr", 0.5412, 0.8125, 0.9354], ["Ho", 0.9608, 0.7288, 0.7449], ["O", 0.3738, 0.2514, 0.6506], ["O", 0.2725, 0.0047, 0.9161], ["O", 0.1982, 0.5044, 0.8923]]}, "structure_after_r2scan": {"lattice_angstrom": [[9.567, 5.524, 0.0], [-9.567, 5.524, 0.0], [0.0, 0.0, 45.967]], "sites_fractional": [["Ga", 0.0015, 0.5048, 0.6118], ["Ga", 0.1666, 0.8332, 0.6036], ["Ga", 0.0044, 0.9943, 0.6139], ["Ga", 0.1566, 0.3272, 0.613], ["Ga", 0.3397, 0.6612, 0.6126], ["Ga", 0.3362, 0.1802, 0.6133], ["Ga", 0.4995, 0.5, 0.6014], ["Ga", 0.6696, 0.8416, 0.6119], ["Ga", 0.4914, 0.9966, 0.6126], ["Ga", 0.6681, 0.3274, 0.6107], ["Ga", 0.8197, 0.6577, 0.6118], ["Ga", 0.8326, 0.1663, 0.6104], ["N", 0.1746, 0.6683, 0.597], ["N", 0.3301, 0.0076, 0.5971], ["N", 0.1645, 0.1647, 0.598], ["N", 0.3269, 0.4919, 0.5961], ["N", 0.4981, 0.8331, 0.5975], ["N", 0.5043, 0.3344, 0.5955], ["N", 0.6639, 0.6719, 0.5955], ["N", 0.8414, 0.0013, 0.5973], ["N", 0.6603, 0.1581, 0.5964], ["N", 0.8322, 0.4991, 0.5969], ["N", 0.9929, 0.8238, 0.5971], ["N", 0.9986, 0.3376, 0.5967], ["Ga", 0.1676, 0.6649, 0.5538], ["Ga", 0.3353, 0.0033, 0.554], ["Ga", 0.166, 0.1663, 0.5553], ["Ga", 0.3297, 0.4985, 0.5534], ["Ga", 0.5, 0.8337, 0.555], ["Ga", 0.5007, 0.3311, 0.5531], ["Ga", 0.6685, 0.6699, 0.5531], ["Ga", 0.8351, 0.0006, 0.5549], ["Ga", 0.6659, 0.165, 0.5544], ["Ga", 0.8334, 0.4998, 0.5546], ["Ga", 0.9971, 0.8327, 0.5539], ["Ga", 0.9997, 0.3338, 0.5546], ["N", 0.0, 0.5, 0.54], ["N", 0.1667, 0.8333, 0.54], ["N", 0.0, 0.0, 0.54], ["N", 0.1667, 0.3333, 0.54], ["N", 0.3333, 0.6667, 0.54], ["N", 0.3333, 0.1667, 0.54], ["N", 0.5, 0.5, 0.54], ["N", 0.6667, 0.8333, 0.54], ["N", 0.5, 0.0, 0.54], ["N", 0.6667, 0.3333, 0.54], ["N", 0.8333, 0.6667, 0.54], ["N", 0.8333, 0.1667, 0.54], ["Ga", 0.0, 0.5, 0.4974], ["Ga", 0.1667, 0.8333, 0.4974], ["Ga", 0.0, 0.0, 0.4974], ["Ga", 0.1667, 0.3333, 0.4974], ["Ga", 0.3333, 0.6667, 0.4974], ["Ga", 0.3333, 0.1667, 0.4974], ["Ga", 0.5, 0.5, 0.4974], ["Ga", 0.6667, 0.8333, 0.4974], ["Ga", 0.5, 0.0, 0.4974], ["Ga", 0.6667, 0.3333, 0.4974], ["Ga", 0.8333, 0.6667, 0.4974], ["Ga", 0.8333, 0.1667, 0.4974], ["N", 0.1667, 0.6667, 0.4835], ["N", 0.3333, 1.0, 0.4835], ["N", 0.1667, 0.1667, 0.4835], ["N", 0.3333, 0.5, 0.4835], ["N", 0.5, 0.8333, 0.4835], ["N", 0.5, 0.3333, 0.4835], ["N", 0.6667, 0.6667, 0.4835], ["N", 0.8333, 1.0, 0.4835], ["N", 0.6667, 0.1667, 0.4835], ["N", 0.8333, 0.5, 0.4835], ["N", 0.0, 0.8333, 0.4835], ["N", 1.0, 0.3333, 0.4835], ["Ga", 0.1667, 0.6667, 0.4409], ["Ga", 0.3333, 1.0, 0.4409], ["Ga", 0.1667, 0.1667, 0.4409], ["Ga", 0.3333, 0.5, 0.4409], ["Ga", 0.5, 0.8333, 0.4409], ["Ga", 0.5, 0.3333, 0.4409], ["Ga", 0.6667, 0.6667, 0.4409], ["Ga", 0.8333, 1.0, 0.4409], ["Ga", 0.6667, 0.1667, 0.4409], ["Ga", 0.8333, 0.5, 0.4409], ["Ga", 0.0, 0.8333, 0.4409], ["Ga", 1.0, 0.3333, 0.4409], ["N", 0.0, 0.5, 0.427], ["N", 0.1667, 0.8333, 0.427], ["N", 0.0, 0.0, 0.427], ["N", 0.1667, 0.3333, 0.427], ["N", 0.3333, 0.6667, 0.427], ["N", 0.3333, 0.1667, 0.427], ["N", 0.5, 0.5, 0.427], ["N", 0.6667, 0.8333, 0.427], ["N", 0.5, 0.0, 0.427], ["N", 0.6667, 0.3333, 0.427], ["N", 0.8333, 0.6667, 0.427], ["N", 0.8333, 0.1667, 0.427], ["Ga", 0.0, 0.5, 0.3844], ["Ga", 0.1667, 0.8333, 0.3844], ["Ga", 0.0, 0.0, 0.3844], ["Ga", 0.1667, 0.3333, 0.3844], ["Ga", 0.3333, 0.6667, 0.3844], ["Ga", 0.3333, 0.1667, 0.3844], ["Ga", 0.5, 0.5, 0.3844], ["Ga", 0.6667, 0.8333, 0.3844], ["Ga", 0.5, 0.0, 0.3844], ["Ga", 0.6667, 0.3333, 0.3844], ["Ga", 0.8333, 0.6667, 0.3844], ["Ga", 0.8333, 0.1667, 0.3844], ["N", 0.1667, 0.6667, 0.3705], ["N", 0.3333, 1.0, 0.3705], ["N", 0.1667, 0.1667, 0.3705], ["N", 0.3333, 0.5, 0.3705], ["N", 0.5, 0.8333, 0.3705], ["N", 0.5, 0.3333, 0.3705], ["N", 0.6667, 0.6667, 0.3705], ["N", 0.8333, 1.0, 0.3705], ["N", 0.6667, 0.1667, 0.3705], ["N", 0.8333, 0.5, 0.3705], ["N", 0.0, 0.8333, 0.3705], ["N", 1.0, 0.3333, 0.3705], ["H", 0.3333, 1.0, 0.3483], ["H", 0.1667, 0.1667, 0.3483], ["H", 0.3333, 0.5, 0.3483], ["H", 0.5, 0.8333, 0.3483], ["H", 0.6667, 0.6667, 0.3483], ["H", 0.6667, 0.1667, 0.3483], ["H", 0.8333, 0.5, 0.3483], ["H", 0.0, 0.8333, 0.3483], ["H", 1.0, 0.3333, 0.3483], ["Ga", 0.001, 0.5086, 0.9929], ["Ga", 0.1637, 0.8326, 0.0078], ["Ga", 0.0061, 0.9999, 0.0015], ["Ga", 0.1648, 0.3319, 0.9997], ["Ga", 0.3351, 0.6695, 0.9974], ["Ga", 0.3463, 0.1746, 0.9998], ["Ga", 0.4954, 0.5054, 0.0014], ["Ga", 0.6727, 0.8363, 0.0013], ["Ga", 0.5041, 0.9976, 0.9994], ["Ga", 0.6693, 0.3326, 0.9976], ["Ga", 0.8176, 0.6535, 0.9987], ["Ga", 0.8378, 0.1684, 0.9987], ["N", 0.1668, 0.6664, 0.0131], ["N", 0.3359, 0.0009, 0.0132], ["N", 0.1752, 0.1682, 0.014], ["N", 0.3268, 0.5016, 0.0146], ["N", 0.5024, 0.8331, 0.014], ["N", 0.5082, 0.3406, 0.0137], ["N", 0.6642, 0.6683, 0.0152], ["N", 0.8405, 0.0048, 0.0142], ["N", 0.668, 0.166, 0.0128], ["N", 0.8343, 0.497, 0.0128], ["N", 0.9916, 0.8243, 0.0139], ["N", 0.0003, 0.3393, 0.0121], ["Ga", 0.1661, 0.6628, 0.0562], ["Ga", 0.3357, 0.0021, 0.0569], ["Ga", 0.1684, 0.1681, 0.0563], ["Ga", 0.332, 0.5002, 0.0563], ["Ga", 0.4998, 0.8325, 0.0561], ["Ga", 0.5025, 0.3353, 0.0561], ["Ga", 0.6664, 0.6669, 0.0568], ["Ga", 0.8339, 0.0014, 0.0564], ["Ga", 0.6677, 0.1675, 0.0556], ["Ga", 0.8341, 0.499, 0.0551], ["Ga", 0.9962, 0.8314, 0.0571], ["Ga", 1.0, 0.335, 0.0549], ["N", 0.0, 0.5, 0.0704], ["N", 0.1667, 0.8333, 0.0704], ["N", 0.0, 0.0, 0.0704], ["N", 0.1667, 0.3333, 0.0704], ["N", 0.3333, 0.6667, 0.0704], ["N", 0.3333, 0.1667, 0.0704], ["N", 0.5, 0.5, 0.0704], ["N", 0.6667, 0.8333, 0.0704], ["N", 0.5, 0.0, 0.0704], ["N", 0.6667, 0.3333, 0.0704], ["N", 0.8333, 0.6667, 0.0704], ["N", 0.8333, 0.1667, 0.0704], ["Ga", 0.0, 0.5, 0.113], ["Ga", 0.1667, 0.8333, 0.113], ["Ga", 0.0, 0.0, 0.113], ["Ga", 0.1667, 0.3333, 0.113], ["Ga", 0.3333, 0.6667, 0.113], ["Ga", 0.3333, 0.1667, 0.113], ["Ga", 0.5, 0.5, 0.113], ["Ga", 0.6667, 0.8333, 0.113], ["Ga", 0.5, 0.0, 0.113], ["Ga", 0.6667, 0.3333, 0.113], ["Ga", 0.8333, 0.6667, 0.113], ["Ga", 0.8333, 0.1667, 0.113], ["N", 0.1667, 0.6667, 0.1269], ["N", 0.3333, 1.0, 0.1269], ["N", 0.1667, 0.1667, 0.1269], ["N", 0.3333, 0.5, 0.1269], ["N", 0.5, 0.8333, 0.1269], ["N", 0.5, 0.3333, 0.1269], ["N", 0.6667, 0.6667, 0.1269], ["N", 0.8333, 1.0, 0.1269], ["N", 0.6667, 0.1667, 0.1269], ["N", 0.8333, 0.5, 0.1269], ["N", 0.0, 0.8333, 0.1269], ["N", 1.0, 0.3333, 0.1269], ["Ga", 0.1667, 0.6667, 0.1695], ["Ga", 0.3333, 1.0, 0.1695], ["Ga", 0.1667, 0.1667, 0.1695], ["Ga", 0.3333, 0.5, 0.1695], ["Ga", 0.5, 0.8333, 0.1695], ["Ga", 0.5, 0.3333, 0.1695], ["Ga", 0.6667, 0.6667, 0.1695], ["Ga", 0.8333, 1.0, 0.1695], ["Ga", 0.6667, 0.1667, 0.1695], ["Ga", 0.8333, 0.5, 0.1695], ["Ga", 0.0, 0.8333, 0.1695], ["Ga", 1.0, 0.3333, 0.1695], ["N", 0.0, 0.5, 0.1834], ["N", 0.1667, 0.8333, 0.1834], ["N", 0.0, 0.0, 0.1834], ["N", 0.1667, 0.3333, 0.1834], ["N", 0.3333, 0.6667, 0.1834], ["N", 0.3333, 0.1667, 0.1834], ["N", 0.5, 0.5, 0.1834], ["N", 0.6667, 0.8333, 0.1834], ["N", 0.5, 0.0, 0.1834], ["N", 0.6667, 0.3333, 0.1834], ["N", 0.8333, 0.6667, 0.1834], ["N", 0.8333, 0.1667, 0.1834], ["Ga", 0.0, 0.5, 0.226], ["Ga", 0.1667, 0.8333, 0.226], ["Ga", 0.0, 0.0, 0.226], ["Ga", 0.1667, 0.3333, 0.226], ["Ga", 0.3333, 0.6667, 0.226], ["Ga", 0.3333, 0.1667, 0.226], ["Ga", 0.5, 0.5, 0.226], ["Ga", 0.6667, 0.8333, 0.226], ["Ga", 0.5, 0.0, 0.226], ["Ga", 0.6667, 0.3333, 0.226], ["Ga", 0.8333, 0.6667, 0.226], ["Ga", 0.8333, 0.1667, 0.226], ["N", 0.1667, 0.6667, 0.2399], ["N", 0.3333, 1.0, 0.2399], ["N", 0.1667, 0.1667, 0.2399], ["N", 0.3333, 0.5, 0.2399], ["N", 0.5, 0.8333, 0.2399], ["N", 0.5, 0.3333, 0.2399], ["N", 0.6667, 0.6667, 0.2399], ["N", 0.8333, 1.0, 0.2399], ["N", 0.6667, 0.1667, 0.2399], ["N", 0.8333, 0.5, 0.2399], ["N", 0.0, 0.8333, 0.2399], ["N", 1.0, 0.3333, 0.2399], ["H", 0.3333, 1.0, 0.2621], ["H", 0.1667, 0.1667, 0.2621], ["H", 0.3333, 0.5, 0.2621], ["H", 0.5, 0.8333, 0.2621], ["H", 0.6667, 0.6667, 0.2621], ["H", 0.6667, 0.1667, 0.2621], ["H", 0.8333, 0.5, 0.2621], ["H", 0.0, 0.8333, 0.2621], ["H", 1.0, 0.3333, 0.2621], ["O", 0.6015, 0.3963, 0.698], ["Ho", 0.8796, 0.0024, 0.9348], ["O", 0.0595, 0.1168, 0.9019], ["O", 0.3397, 0.4174, 0.8337], ["O", 0.891, 0.8294, 0.9096], ["Ho", 0.7071, 0.7382, 0.8822], ["O", 0.9491, 0.0598, 0.7975], ["O", 0.3435, 0.3379, 0.9089], ["O", 0.3635, 0.627, 0.6512], ["Ho", 0.379, 0.2411, 0.8169], ["O", 0.12, 0.8399, 0.8401], ["O", 0.7998, 0.4924, 0.7521], ["Zr", 0.5951, 0.725, 0.7411], ["O", 0.2603, 0.7301, 0.694], ["Ho", 0.8294, 0.5189, 0.8024], ["N", 0.7626, 0.0952, 0.8368], ["N", 0.5868, 0.8163, 0.8527], ["Ho", 0.1874, 0.2942, 0.8713], ["Ho", 0.5589, 0.4303, 0.9364], ["O", 0.1056, 0.3546, 0.781], ["O", 0.4338, 0.9697, 0.6512], ["O", 0.4926, 0.1525, 0.7336], ["Ho", 0.5822, 0.3738, 0.7452], ["O", 0.4895, 0.8196, 0.7271], ["Ho", 0.4906, 0.8272, 0.678], ["O", 0.4554, 0.1126, 0.8396], ["O", 0.591, 0.6937, 0.6959], ["Ho", 0.4732, 0.0934, 0.9264], ["O", 0.9025, 0.7636, 0.7906], ["Zr", 0.2861, 0.0645, 0.7477], ["O", 0.0676, 0.7131, 0.8951], ["O", 0.6937, 0.8563, 0.9615], ["Ho", 0.0738, 0.5757, 0.8613], ["O", 0.3905, 0.9256, 0.7718], ["Ho", 0.498, 0.1663, 0.6803], ["O", 0.4588, 0.5054, 0.9629], ["O", 0.1628, 0.8571, 0.7338], ["Ho", 0.29, 0.4885, 0.9343], ["O", 0.0607, 0.6187, 0.7685], ["O", 0.0311, 0.9905, 0.9627], ["N", 0.3384, 0.6899, 0.9564], ["Ho", 0.9177, 0.033, 0.7485], ["O", 0.6668, 0.3154, 0.6498], ["Ho", 0.2068, 0.1562, 0.938], ["O", 0.1457, 0.1357, 0.7368], ["Ho", 0.0805, 0.9299, 0.8817], ["O", 0.8769, 0.8616, 0.8476], ["Ho", 0.4899, 0.4852, 0.6767], ["Zr", 0.6337, 0.0077, 0.8719], ["Ho", 0.8818, 0.6404, 0.925], ["O", 0.1659, 0.4939, 0.7277], ["O", 0.7142, 0.9456, 0.9039], ["N", 0.4287, 0.8755, 0.9012], ["Ho", 0.6626, 0.35, 0.8617], ["O", 0.3948, 0.1949, 0.96], ["O", 0.5032, 0.9826, 0.9593], ["Ho", 0.161, 0.5017, 0.68], ["O", 0.159, 0.3068, 0.9601], ["O", 0.2211, 0.0163, 0.7922], ["Ho", 0.8378, 0.3221, 0.9338], ["O", 0.6791, 0.8612, 0.6511], ["O", 0.621, 0.0589, 0.6972], ["O", 0.8104, 0.8142, 0.7317], ["O", 0.9264, 0.0568, 0.6971], ["O", 0.5032, 0.6553, 0.9094], ["Ho", 0.1574, 0.8432, 0.6854], ["Ho", 0.162, 0.1668, 0.6821], ["O", 0.2796, 0.0623, 0.6969], ["Zr", 0.0365, 0.9338, 0.8159], ["O", 0.8317, 0.1756, 0.649], ["O", 0.7499, 0.6025, 0.9615], ["O", 0.8457, 0.1669, 0.958], ["Zr", 0.929, 0.2368, 0.813], ["O", 0.0212, 0.5532, 0.6506], ["Ho", 0.3884, 0.6896, 0.873], ["O", 0.915, 0.3778, 0.6992], ["Ho", 0.8232, 0.4941, 0.6758], ["O", 0.5147, 0.5215, 0.7436], ["Ho", 0.734, 0.8984, 0.8169], ["N", 0.7, 0.5141, 0.8963], ["O", 0.6639, 0.1988, 0.8968], ["Ho", 0.2163, 0.7687, 0.929], ["N", 0.9975, 0.5377, 0.9515], ["Zr", 0.255, 0.5118, 0.8098], ["O", 0.1371, 0.3195, 0.6524], ["O", 0.3794, 0.2667, 0.7693], ["Ho", 0.9597, 0.4045, 0.7496], ["Ho", 0.8204, 0.8226, 0.6803], ["O", 0.0352, 0.961, 0.6528], ["O", 0.8287, 0.164, 0.7401], ["Ho", 0.5905, 0.0243, 0.7477], ["Ho", 0.2648, 0.7171, 0.7459], ["O", 0.9389, 0.7079, 0.6964], ["O", 0.6803, 0.8971, 0.7698], ["N", 0.2606, 0.6729, 0.8322], ["O", 0.1694, 0.115, 0.8455], ["Zr", 0.8277, 0.1685, 0.6905], ["O", 0.8436, 0.3305, 0.7915], ["O", 0.0726, 0.3717, 0.8409], ["O", 0.3645, 0.6055, 0.7728], ["O", 0.6144, 0.4028, 0.8174], ["Ho", 0.2767, 0.3891, 0.747], ["Ho", 0.3229, 0.9069, 0.818], ["O", 0.3009, 0.3828, 0.6994], ["O", 0.7565, 0.6287, 0.65], ["O", 0.6658, 0.3114, 0.956], ["O", 0.8676, 0.4698, 0.8455], ["Zr", 0.5274, 0.8198, 0.9362], ["Ho", 0.9451, 0.7161, 0.746], ["O", 0.3672, 0.2451, 0.6514], ["O", 0.2414, 0.9828, 0.9187], ["O", 0.1904, 0.5052, 0.8927]]}, "definitions": "The barrier for holes is the channel's valence edge less the insulator's, and that for electrons is the insulator's conduction edge less the channel's. By our own rule, the glass's valence edge passes over one filled level for every 20 anions, which in oxides usually puts it 0.2 to 0.7 eV under the highest, and with nitrogen can put it further. Its conduction edge passes over up to as many empty levels that are spread over fewer than ten atoms.", "notes_on_the_results": {"known_limit": "Against 12 measured cases on GaN and SiC, ten of this method's conduction edges were within about 0.8 eV, as often high as low. MgO's was about 3 eV too low, and that of an oxide of Al and Ti 1.5 eV too high. So a change in the barrier for electrons between insulators was no better than predicting none. Where our DFT code holds a lanthanide's 4f shell in the core, it uses pslibrary's PAW files with an added f projector. That projector was set by agreement with VASP, so a repeat in VASP isn't wholly independent. "}, "run_times": ["r²SCAN and HSE06 on the channel's crystal in our DFT code (4 atoms): 11 s on 16 vCPUs (Intel Xeon).", "melt, quench and vibrations of the glass with PET-MAD, 6 runs (101 atoms): 1,975 to 2,127 s each on 4 vCPUs (AMD EPYC).", "r²SCAN relaxation of the glass in our DFT code, 6 runs (101 atoms): 141 to 811 s each on 16 vCPUs (AMD EPYC, Intel Xeon).", "levels of the glass in our DFT code, once with HSE06 and twice with dielectric-dependent PBE0, 6 runs (101 atoms): 231 to 613 s each on 16 vCPUs (AMD EPYC, Intel Xeon).", "melt and quench of the insulator on the channel with PET-MAD, 10 runs (280 atoms): 1,167 to 1,548 s each on 16 vCPUs (AMD EPYC, Intel Xeon).", "r²SCAN relaxation of the stack in our DFT code, 10 runs (370 atoms): 350 to 778 s each on 16 vCPUs (AMD EPYC, Intel Xeon)."]}